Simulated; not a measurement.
{"formula": "Cm4Rh3Cu", "space_group": "Pmm2", "property": "electric field gradients and quadrupole couplings", "method": {"name": "r²SCAN", "program": "dft", "known_error": "In our tests on 74 crystals, none a known magnet or with a U, 83 quadrupole couplings lay typically 10% from the measured ones, but small ones can be far off, and in four salts with nearly degenerate d orbitals Fe's Mössbauer splittings were mostly 1.6 to 3 times too large."}, "notes": ["The gradients are for atoms at rest. Vzz is the tensor's principal value of largest size. A coupling is the size of eQVzz/h, for the isotope's tabulated quadrupole moment Q (Stone, IAEA, INDC(NDS)-0833, 2021). A site's number counts its element's sites in the structure's order.", "Spin–orbit coupling is left out, which can move the gradients at and beside Cm. In our tests it moved some heavy elements' by next to nothing, and Bi's in Bi₂Se₃ by over half.", "The gradients are those of the magnetic state, whose order, uneven filling of the orbitals or slight distortion can give a site a gradient or an asymmetry that the structure's symmetry forbids. Where it makes a site's atoms differ, the largest is given. An NQR line leaves out the hyperfine field of that order, which would split it.", "The remaining notes are on the crystal's structure and ground state.", "Nearly all the compounds of Cm from which the hull is built are copies of like elements' compounds, so a missing competing phase is likelier than usual.", "r²SCAN can choose the wrong magnetic order in a metal."], "caution": "Some of these results are doubtful; see the notes after them.", "structure": {"cell": {"a": 3.878, "b": 4.199, "c": 10.71}, "sites": [["Cm", "1a", 0, 0, 0], ["Cm", "1b", 0, 0.5, 0.2835], ["Cm", "1c", 0.5, 0, 0.5012], ["Cm", "1d", 0.5, 0.5, 0.7742], ["Rh", "1a", 0, 0, 0.7355], ["Rh", "1b", 0, 0.5, 0.55], ["Rh", "1c", 0.5, 0, 0.2148], ["Cu", "1d", 0.5, 0.5, 0.0674]], "relaxed_in": "r²SCAN", "starting_structure": "a guess, made by putting other elements into another crystal's structure, with its cell estimated from like compounds, by learned potentials and a fit to DFT's volumes"}, "values": {"sites": {"Cm1": {"Vzz_1e21_V_per_m2": null}, "Cm2": {"Vzz_1e21_V_per_m2": null}, "Cm3": {"Vzz_1e21_V_per_m2": null}, "Cm4": {"Vzz_1e21_V_per_m2": null}, "Rh1": {"Vzz_1e21_V_per_m2": 3.9, "asymmetry": 0.08}, "Rh2": {"Vzz_1e21_V_per_m2": 4.63, "asymmetry": 0.04}, "Rh3": {"Vzz_1e21_V_per_m2": 3.77, "asymmetry": 0.02}, "Cu": {"Vzz_1e21_V_per_m2": 4.71, "asymmetry": 0.29, "Vzz_axis": "along a", "isotope": "63Cu", "quadrupole_coupling_size_MHz": 25.0, "highest_NQR_line_MHz": 12.7}}}, "ground_state": {"method": "r²SCAN", "program": "dft", "energy_above_hull_meV_per_atom": 9, "magnetic_order": "antiferromagnetic"}, "notes_on_the_results": {"notes": ["In 10²¹ V/m², Vzz comes out as +5.46 (asymmetry 0.41) at Cm1, −6.9 (asymmetry 0.59) at Cm2, −7.81 (asymmetry 0.54) at Cm3 and −9.36 (asymmetry 0.03) at Cm4. That isn't given as a value, since the f shell may be partly filled, and this calculation can't be relied on for which of its orbitals are filled.", "By Löwdin's projections, Cu's d orbitals hold 9.68 electrons, and dxy + dx²−y² − (dxz + dyz)/2 − dz² is 0.00, with z along the axis of Vzz. These counts move charge from anions to cations, so they compare only between sites with like neighbours, and to about 0.03 electron. A positive imbalance makes Vzz more positive, but uneven p orbitals, which aren't counted, often outweigh it.", "At Rh1, Rh2 and Rh3, a coarser mesh of k-points may change the gradient by up to a quarter, or by 0.04 × 10²¹ V/m² where it is small.", "The remaining notes are on the crystal's structure and ground state.", "One compound that might be among its lowest competing phases, Cm₃₁Rh₂₀ (structure by analogy, space group I4/mcm, with 102 atoms in its primitive cell), went uncalculated, so the energy above the hull may be too low.", "In its magnetic order, a distortion shifts atoms by up to 0.02 Å, which is averaged out in the structure that is given."]}, "run_times": {"this_property": ["r²SCAN single point with electric field gradients, 2 runs (16 atoms, spin-polarised): 2.7 min (270 k-points) and 5.5 min (512 k-points) on 16 vCPUs (Intel Xeon).", "r²SCAN single point (16 atoms, 270 k-points, spin-polarised): 3.8 min on 16 vCPUs (Intel Xeon).", "Together these used 3.2 vCPU-hours."]}}